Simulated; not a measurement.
{"formula": "KSr2SbBr8", "space_group": "P2/m", "property": "orbital make-up of the electronic states", "method": {"name": "r²SCAN+rVV10, with Löwdin's projections of the states", "program": "our DFT code", "known_error": "In our tests on 61 crystals, our DFT code and VASP agreed within 0.05 eV on a centre and 1 point on a share nine times in ten, but another choice of orbitals often changes a share by 10 to 60% of itself, and typically moves a centre by 0.1 eV, or by 0.3 for an early metal's d and 0.7 for a metal's p."}, "notes": ["Our DFT code projects the states on free atoms' orbitals, made orthogonal by Löwdin's method, and our own script averages over energy, so counts and shares are approximate.", "A shell's centre is the mean energy of the middle 80% of its filled states, over all its element's atoms, and its marks are the means around their 10% and 90% points. Its count includes its share of the bonds, so a formally empty shell has one too.", "Energies are from the valence-band top, and states are counted down to −17 eV. A shell may have gaps between its marks, so its centre is a mean and needn't be a level. Weight in a distant band can pull a mark far out, and the centre too.", "The shares of the highest filled and the lowest empty state are means over any states that are degenerate with them. Those within 0.3 eV can differ, since a flatter band nearby can outweigh that state.", "The rest of the states lies in shells that aren't named, such as most elements' outer s, or in no orbital, as between the atoms. Most metals' empty p shells aren't projected on, so their neighbours' counts and shares take in part of that weight.", "The empty d shell of Sr is projected on for the shares, and not for the counts.", "The d shell of Sr is wide enough to take in part of the neighbours' states, so its weight in the filled states can be too high.", "These states are calculated without spin–orbit coupling, which would split Br 4p and Sb 5p.", "The remaining notes are on the crystal's structure and ground state.", "The gap of a halide in r²SCAN+rVV10 is typically 25 to 35% too narrow, by our tests.", "With spin–orbit coupling a gap in r²SCAN+rVV10 is usually too narrow, so it needn't be nearer the real one than the gap without."], "values": {"filled_shells": {"K 3p": {"electrons_per_atom": 6.0, "centre_eV": -11.96, "lower_mark_eV": -12.1, "upper_mark_eV": -11.9}, "Sb 5s": {"electrons_per_atom": 2.0, "centre_eV": -7.48, "lower_mark_eV": -11.2, "upper_mark_eV": -0.3}, "Sb 5p": {"electrons_per_atom": 2.1, "centre_eV": null, "lower_mark_eV": null, "upper_mark_eV": -3.3}, "Br 4p": {"electrons_per_atom": 5.6, "centre_eV": -1.58, "lower_mark_eV": -3.1, "upper_mark_eV": -0.7}}, "shares_within_0.3_eV_of_the_valence_band_top_percent": {"Br 4p": 79, "Sb 5s": 17, "Sr 4d": 2, "the rest": 2}, "shares_within_0.3_eV_of_the_conduction_band_bottom_percent": {"Sb 5p": 58, "Br 4p": 22, "Sr 4d": 10, "the rest": 10}, "shares_of_the_highest_filled_state_percent": {"Br 4p": 80, "Sb 5s": 18, "the rest": 1}, "shares_of_the_lowest_empty_state_percent": {"Sb 5p": 59, "Br 4p": 17, "Sr 4d": 13, "the rest": 11}}, "structure": {"cell": {"a": 6.751, "b": 9.226, "c": 6.986, "beta": 90.24}, "sites": [["K", "1a", 0, 0, 0], ["Sr", "2l", 0.5, 0.249, 0.5], ["Sb", "1b", 0, 0.5, 0], ["Br", "2m", 0.2538, 0, 0.3701], ["Br", "2n", 0.2356, 0.5, 0.3419], ["Br", "4o", 0.2458, 0.2814, 0.8584]], "relaxed_in": "r²SCAN+rVV10", "starting_structure": "a calculated one from the Alexandria database"}, "ground_state": {"method": "r²SCAN+rVV10", "program": "our DFT code", "energy_above_hull_meV_per_atom": 76, "magnetic_order": "none"}, "notes_on_the_results": {"notes": ["Part of Sb 5p lies far down, among the s bands, which pull its lower mark down to −12.6 eV, and can pull its centre too, which comes out at −4.35 eV, so neither is given as a value.", "The highest energy at which K 3p holds most of the states is −11.88 eV, and the next band begins 3.30 eV above that."]}, "run_times": {"this_property": ["Our DFT code, r²SCAN+rVV10 single point with density of states, 2 runs (12 atoms, 48 k-points, 384-point k-mesh for the density of states): 37 to 49 s each on 16 vCPUs (Intel Xeon).", "Of these, the runs added for the analysis of the shells (methods run: r²SCAN+rVV10) used 9.9 vCPU-minutes.", "Of these, the runs added for the analysis of the band edges (methods run: r²SCAN+rVV10) used 13 vCPU-minutes.", "A calculation may also rest on runs that weren't added for it."]}}